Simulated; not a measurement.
{"formula": "CaS", "space_group": "P6_3/mmc", "property": "orbital make-up of the electronic states", "method": {"name": "r²SCAN, with Löwdin's projections of the states", "program": "our DFT code", "known_error": "In our tests on 61 crystals, our DFT code and VASP agreed within 0.05 eV on a centre and 1 point on a share nine times in ten, but another choice of orbitals often changes a share by 10 to 60% of itself, and typically moves a centre by 0.1 eV, or by 0.3 for an early metal's d and 0.7 for a metal's p."}, "notes": ["Our DFT code projects the states on free atoms' orbitals, made orthogonal by Löwdin's method, and our own script averages over energy, so counts and shares are approximate.", "A shell's centre is the mean energy of the middle 80% of its filled states, over all its element's atoms, and its marks are the means around their 10% and 90% points. Its count includes its share of the bonds, so a formally empty shell has one too.", "Energies are from the valence-band top, and states are counted down to −17 eV. A shell may have gaps between its marks, so its centre is a mean and needn't be a level. Weight in a distant band can pull a mark far out, and the centre too.", "The shares of the highest filled and the lowest empty state are means over any states that are degenerate with them. Those within 0.3 eV can differ, since a flatter band nearby can outweigh that state.", "The rest of the states lies in shells that aren't named, such as most elements' outer s, or in no orbital, as between the atoms. Most metals' empty p shells aren't projected on, so their neighbours' counts and shares take in part of that weight.", "The empty d shell of Ca is projected on for the shares, and not for the counts.", "The d shell of Ca is wide enough to take in part of the neighbours' states, so its weight in the filled states can be too high.", "The remaining notes are on the crystal's structure and ground state.", "The gap in r²SCAN is typically 20 to 30% too narrow, by our tests."], "structure": {"cell": {"a": 3.959, "c": 6.896}, "sites": [["Ca", "2a", 0, 0, 0], ["S", "2c", "1/3", "2/3", 0.25]], "relaxed_in": "r²SCAN", "starting_structure": "a calculated one from the Alexandria database"}, "values": {"filled_shells": {"S 3p": {"electrons_per_atom": 5.4, "centre_eV": -1.52, "lower_mark_eV": -2.6, "upper_mark_eV": -0.8}}, "shares_within_0.3_eV_of_the_valence_band_top_percent": {"S 3p": 95, "Ca 3d": 4, "the rest": 1}, "shares_within_0.3_eV_of_the_conduction_band_bottom_percent": {"Ca 3d": 91, "S 3p": 2, "the rest": 8}, "shares_of_the_highest_filled_state_percent": {"S 3p": 99, "the rest": 1}, "shares_of_the_lowest_empty_state_percent": {"Ca 3d": 92, "the rest": 8}}, "ground_state": {"method": "r²SCAN", "program": "our DFT code", "energy_above_hull_meV_per_atom": 96, "magnetic_order": "none"}, "notes_on_the_results": {"notes": ["The remaining notes are on the crystal's structure and ground state.", "The crystal lies 96 meV per atom above another structure of this formula, a measured one (COD 9008606) in space group Fm-3m."]}, "run_times": {"this_property": ["Our DFT code, r²SCAN single point with density of states, 2 runs (4 atoms, 196 k-points, 2,048-point k-mesh for the density of states): 8 s each on 4 vCPUs (AMD EPYC).", "Of these, the runs added for the analysis of the shells (methods run: r²SCAN) used 32 vCPU-seconds.", "Of these, the runs added for the analysis of the band edges (methods run: r²SCAN) used 32 vCPU-seconds.", "A calculation may also rest on runs that weren't added for it."]}}